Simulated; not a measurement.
{"formula": "SrV(PO4)2", "space_group": "C2/m", "property": "quasiparticle band gap", "method": {"name": "G₀W₀ from r²SCAN, without phonons or spin–orbit coupling, but for the values that name the coupling", "program": "VASP 6.6.1", "known_error": "In our tests on 16 magnetic insulators of 3d metals, G₀W₀ from r²SCAN missed the measured gap, mostly an optical one, by 0.35 eV on average and by 1.1 at worst, and was usually too narrow."}, "notes": ["The d orbitals of V are filled as in the ground state, but neither r²SCAN nor G₀W₀ has a U.", "Whether the gap is direct is judged in the zone of the magnetic cell, which is twice as large as the crystal's primitive cell and folds its bands.", "Excitations within a partly filled d shell can absorb light far below this gap.", "VASP gives the quasiparticle levels, in the ground state's magnetic order, and our own scripts extrapolate them in k-points and basis and interpolate them between k-points.", "The remaining notes are on the crystal's structure and ground state.", "r²SCAN+U can choose the wrong magnetic order, or give one to a crystal that really has none.", "A U can give moments to a compound with one d electron that really has none, as it does the metal SrVO₃, and VO₂, whose ions really pair."], "values": {"band_gap_eV": 2.52, "gap_type": "indirect, but nearly direct", "least_direct_gap_eV": 2.59, "numerical_error_eV": 0.21, "band_gap_with_spin_orbit_eV": 2.53, "band_gap_in_r²SCAN_eV": 1.03, "quasiparticle_weight_at_valence_top": 0.7, "quasiparticle_weight_at_conduction_bottom": 0.69}, "structure": {"cell": {"a": 7.96, "b": 5.2, "c": 7.368, "beta": 94.61}, "sites": [["Sr", "2a", 0, 0, 0], ["V", "2c", 0, 0, 0.5], ["P", "4i", 0.3688, 0, 0.7158], ["O", "4i", 0.2277, 0, 0.5579], ["O", "4i", 0.3055, 0, 0.903], ["O", "8j", 0.0242, 0.2558, 0.3071]], "relaxed_in": "r²SCAN+U (U = 1 eV on V)", "starting_structure": "a calculated one from the Open Quantum Materials Database"}, "ground_state": {"method": "r²SCAN+U", "program": "our DFT code", "energy_above_hull_meV_per_atom": 0, "band_gap_eV": 1.53, "magnetic_order": "antiferromagnetic"}, "notes_on_the_results": {"notes": ["In r²SCAN+U the conduction-band bottom lies elsewhere.", "By their charge within the atoms' spheres, at the nearest k-points that were calculated, the states at the top are 68% V d and 18% O p, and those at the bottom 74% V d and 11% O p. In these runs r²SCAN's own gap is 1.03 eV. The electrons' permittivity ε∞, in the RPA on r²SCAN's orbitals, is 3.4 on the finest mesh. The quasiparticles' weights Z are 0.70 at the top and 0.69 at the bottom.", "Convergence: meshes of 8 and 12 k-points, with the screening and the empty bands cut off at 100 eV, put the two edge states 2.57 eV apart. Extrapolating the mesh changes that by −0.02 eV, and extrapolating the basis by −0.03 eV. These steps are numerical, and only their sum is G₀W₀'s gap. The basis's effect was found on a coarse mesh, in the chemical cell with parallel spins, with cutoffs of up to 360 eV, and carried to these states by a fit on their orbitals. The gap's numerical error is about ±0.21 eV, mostly from the basis.", "With spin–orbit coupling and the spins along c, the gap is 2.53 eV. The shifts are those of like states in PBEsol+U, at the edges' k-points and others near them in energy. They are found in a fixed potential, so any reordering of the d orbitals is left out. Self-consistent r²SCAN+U was tried first, but didn't finish, or didn't reach this state or find its like levels."]}, "run_times": {"this_property": ["Our DFT code, r²SCAN+U single point with band energies (24 atoms, 128 k-points, bands at 5 k-points, spin-polarised): 40 s on 16 vCPUs (Intel Xeon)."]}}